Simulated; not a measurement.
{"formula": "Tl2CaF8", "space_group": "C2/m", "property": "refractive index and optical absorption", "method": {"name": "r²SCAN by independent particles, moved to HSE06's gap, without excitons, local fields, phonons or spin–orbit coupling", "program": "dft", "known_error": "In our tests on 54 crystals with direct gaps over 1.2 eV, it missed the refractive index measured below the gap by 3% on average, while Abbe numbers were about a quarter too high, and absorption near the edge was often only half the measured."}, "notes": ["If p, d or f levels of Tl form a band edge, spin–orbit coupling mixes them, which can brighten a weak or forbidden transition, though not one that parity forbids, and can shrink the spread between polarisations.", "The onsets rest on HSE06's gap, which is too narrow in such halides, and leave out excitons, which lower a real edge and so take back part of that error. In our tests on five, that gap lay from 1.5 eV under the measured edge of absorption to 0.3 above it.", "The remaining notes are on the crystal's structure and ground state.", "The gap of a halide in r²SCAN is typically 25 to 35% too narrow, by our tests."], "structure": {"cell": {"a": 9.324, "b": 6.919, "c": 5.434, "beta": 103.74}, "sites": [["Tl", "4i", 0.3212, 0, 0.5596], ["Ca", "2a", 0, 0, 0], ["F", "4i", 0.1742, 0, 0.7945], ["F", "4i", 0.4354, 0, 0.2565], ["F", "8j", 0.1443, 0.1933, 0.3024]], "relaxed_in": "r²SCAN", "starting_structure": "a calculated one from the Alexandria database"}, "values": {"refractive_index_at_long_wavelengths": 1.56, "electronic_permittivity": 2.45, "refractive_index_at_589_nm": 1.58, "refractive_index_at_589_nm_by_polarisation": {"at 35° from c": 1.56, "along b": 1.57, "at 21° from a": 1.62}, "birefringence_at_long_wavelengths": 0.059, "birefringence_at_589_nm": 0.062, "abbe_number": 42, "onset_of_direct_absorption_at_1_per_μm_eV": 5.12, "onset_above_band_gap_eV": 0.27, "onset_of_direct_absorption_at_10_per_μm_eV": 5.7, "direct_absorption_at_589_nm_per_μm": 0, "efficiency_of_an_ideal_solar_cell_0.5_μm_thick_by_direct_absorption_percent": 0.0}, "ground_state": {"method": "r²SCAN", "program": "dft", "energy_above_hull_meV_per_atom": 31, "magnetic_order": "none"}, "notes_on_the_results": {"notes": ["Every transition is moved up by 1.31 eV, which makes the least direct gap 4.91 eV, as in HSE06. The band gap in HSE06 is 4.85 eV, and without phonons nothing is absorbed between the two.", "The transition across r²SCAN's least direct gap, at Γ, is weak: its Kane energy 2|p|²/m is 0.21 eV, as a mean over polarisations. The first transition at that point whose mean Kane energy is 1 eV or more lies 0.78 eV higher.", "Some polarisation reaches 1 per μm at 4.97 eV, and at 5.41 eV all of them do, a spread of 0.44 eV. The first polarisation lies at 50° from c and the last at 20° from a, 74° apart.", "Up to 12 eV, the mean ε₂, smoothed by 0.1 eV, has peaks of 1.4 at 6.3 eV, 1.7 at 8.0 eV and 1.9 at 9.2 eV."]}, "run_times": {"this_property": ["HSE06 single point with band energies (11 atoms, 36 k-points, bands at 6 k-points): 10 s on 16 vCPUs (Intel Xeon).", "r²SCAN single point with independent-particle optics (11 atoms, 105 k-points, 87 bands, k·p interpolation between the k-points): 79 s on 4 vCPUs (Intel Xeon).", "r²SCAN single point with independent-particle optics (11 atoms, 105 k-points, 1 k-point for the optics, 26 empty bands): 18 s on 4 vCPUs (Intel Xeon).", "Together these used 9.1 vCPU-minutes."]}}